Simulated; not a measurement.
{"material": "amorphous Hf₀.₆Ge₀.₄O₂ on GaN", "family": "amorphous insulators on GaN and silicon carbide", "design": {"channel": "GaN", "host": "Hf", "guest": "Ge", "share": 0.4, "nitrogen": 0}, "what": "one periodic stack of amorphous Hf₀.₆Ge₀.₄O₂ and GaN(0001), with two interfaces", "formula": "Ga120Hf22Ge15H18N120O83", "method": "Quenched from the melt with the learned potential PET-MAD, and partly relaxed in r²SCAN with the channel's inner planes held. The barriers use this stack's line-up, HSE06 edges for the channel, and dielectric-dependent PBE0 edges for the vibrating glass. The channel is two mirrored halves, whose backs are capped with hydrogen and face each other across a gap.", "check_against_measurements": {"summary": "Barriers for holes were compared with 18 photoemission values from three groups, mostly of simple oxides on GaN. A change of insulator within one group's values was 0.63 eV off, against 1.03 eV for predicting no change, but among the metal oxides alone it was hardly better than predicting no change. Barriers for electrons failed the same check (1.6 eV off, no better than no change), and oxynitrides, the interface's own dipole and the other properties are unchecked.", "properties": {"barrier for holes": {"bar": "missed, with an error in a change of 0.63 eV, where 0.5 was allowed and predicting no change gives 1.03", "least_change_taken_as_resolved": "0.65 eV"}}, "failed": {"barrier for electrons": "an error in a change of 1.63 eV, against a bar of 0.50 and 1.60 for predicting no change"}}, "known_limit": "Against 12 measured cases on GaN and SiC, ten of this method's conduction edges were within about 0.8 eV, as often high as low. MgO's was about 3 eV too low, and that of an oxide of Al and Ti 1.5 eV too high. So a change in the barrier for electrons between insulators was no better than predicting none.", "caveats": ["By our own rule, a cell is partly crystallised if its cations' strongest Bragg peak is over half a perfect crystal's. Glassy ones have 0.15 to 0.4 of it, and some lie between.", "The hybrid's gaps of these glasses can miss those of real films by about 2 eV either way. Silica's is 9.9 eV against a measured 8.9 (Afanas'ev and Stesmans, 2000), and MgO's barriers on GaN are 2.3 eV for holes and 0.1 for electrons, against a measured 1.2 and 2.8 (Supardan and colleagues, 2019)."], "against_photoemission": "This very pair wasn't compared. In the check's HfO₂ on GaN, the barrier for holes is 0.31 eV above the median of 2 series of measurements (whose values span 1.3 eV). This design may miss by another amount.", "quench_ps": 13.8, "partly_crystallised": false, "strongest_bragg_peak_of_the_cations": 0.329, "barriers_ev": {"electrons": 1.86, "holes": 1.226}, "r2scan_gap_at_one_k_point_ev": 2.366, "largest_force_left_ev_angstrom": 0.026, "structure_from_learned_potential": {"lattice_angstrom": [[9.567, 5.524, 0.0], [-9.567, 5.524, 0.0], [0.0, 0.0, 44.809]], "sites_fractional": [["Ga", 0.0061, 0.4971, 0.6276], ["Ga", 0.167, 0.8347, 0.625], ["Ga", 0.0052, 0.001, 0.6257], ["Ga", 0.1688, 0.3311, 0.6282], ["Ga", 0.3341, 0.6631, 0.6257], ["Ga", 0.3372, 0.1682, 0.6254], ["Ga", 0.5034, 0.502, 0.623], ["Ga", 0.668, 0.8324, 0.6269], ["Ga", 0.5001, 0.9972, 0.6261], ["Ga", 0.6696, 0.3356, 0.6245], ["Ga", 0.8375, 0.6717, 0.6248], ["Ga", 0.8346, 0.1659, 0.6261], ["N", 0.1676, 0.6661, 0.6126], ["N", 0.3346, 0.0001, 0.6118], ["N", 0.1708, 0.1693, 0.6119], ["N", 0.3325, 0.4966, 0.6117], ["N", 0.4999, 0.83, 0.6114], ["N", 0.5045, 0.3351, 0.6106], ["N", 0.6694, 0.6686, 0.6109], ["N", 0.8356, 0.9992, 0.6127], ["N", 0.6665, 0.1665, 0.612], ["N", 0.8401, 0.5019, 0.613], ["N", 0.0046, 0.8363, 0.6102], ["N", 0.0029, 0.331, 0.6121], ["Ga", 0.1666, 0.6663, 0.5685], ["Ga", 0.3336, 0.0, 0.5682], ["Ga", 0.1672, 0.1676, 0.5684], ["Ga", 0.3323, 0.499, 0.5681], ["Ga", 0.5001, 0.8327, 0.5683], ["Ga", 0.5004, 0.3332, 0.5675], ["Ga", 0.6673, 0.6677, 0.5677], ["Ga", 0.8335, 0.9996, 0.5687], ["Ga", 0.6665, 0.1662, 0.5682], ["Ga", 0.8349, 0.5006, 0.5685], ["Ga", 0.0009, 0.8342, 0.5675], ["Ga", 0.0007, 0.333, 0.5686], ["N", 0.0, 0.5, 0.5539], ["N", 0.1667, 0.8333, 0.5539], ["N", 0.0, 0.0, 0.5539], ["N", 0.1667, 0.3333, 0.5539], ["N", 0.3333, 0.6667, 0.5539], ["N", 0.3333, 0.1667, 0.5539], ["N", 0.5, 0.5, 0.5539], ["N", 0.6667, 0.8333, 0.5539], ["N", 0.5, 0.0, 0.5539], ["N", 0.6667, 0.3333, 0.5539], ["N", 0.8333, 0.6667, 0.5539], ["N", 0.8333, 0.1667, 0.5539], ["Ga", 0.0, 0.5, 0.5102], ["Ga", 0.1667, 0.8333, 0.5102], ["Ga", 0.0, 0.0, 0.5102], ["Ga", 0.1667, 0.3333, 0.5102], ["Ga", 0.3333, 0.6667, 0.5102], ["Ga", 0.3333, 0.1667, 0.5102], ["Ga", 0.5, 0.5, 0.5102], ["Ga", 0.6667, 0.8333, 0.5102], ["Ga", 0.5, 0.0, 0.5102], ["Ga", 0.6667, 0.3333, 0.5102], ["Ga", 0.8333, 0.6667, 0.5102], ["Ga", 0.8333, 0.1667, 0.5102], ["N", 0.1667, 0.6667, 0.496], ["N", 0.3333, 1.0, 0.496], ["N", 0.1667, 0.1667, 0.496], ["N", 0.3333, 0.5, 0.496], ["N", 0.5, 0.8333, 0.496], ["N", 0.5, 0.3333, 0.496], ["N", 0.6667, 0.6667, 0.496], ["N", 0.8333, 1.0, 0.496], ["N", 0.6667, 0.1667, 0.496], ["N", 0.8333, 0.5, 0.496], ["N", 0.0, 0.8333, 0.496], ["N", 1.0, 0.3333, 0.496], ["Ga", 0.1667, 0.6667, 0.4523], ["Ga", 0.3333, 1.0, 0.4523], ["Ga", 0.1667, 0.1667, 0.4523], ["Ga", 0.3333, 0.5, 0.4523], ["Ga", 0.5, 0.8333, 0.4523], ["Ga", 0.5, 0.3333, 0.4523], ["Ga", 0.6667, 0.6667, 0.4523], ["Ga", 0.8333, 1.0, 0.4523], ["Ga", 0.6667, 0.1667, 0.4523], ["Ga", 0.8333, 0.5, 0.4523], ["Ga", 0.0, 0.8333, 0.4523], ["Ga", 1.0, 0.3333, 0.4523], ["N", 0.0, 0.5, 0.438], ["N", 0.1667, 0.8333, 0.438], ["N", 0.0, 0.0, 0.438], ["N", 0.1667, 0.3333, 0.438], ["N", 0.3333, 0.6667, 0.438], ["N", 0.3333, 0.1667, 0.438], ["N", 0.5, 0.5, 0.438], ["N", 0.6667, 0.8333, 0.438], ["N", 0.5, 0.0, 0.438], ["N", 0.6667, 0.3333, 0.438], ["N", 0.8333, 0.6667, 0.438], ["N", 0.8333, 0.1667, 0.438], ["Ga", 0.0, 0.5, 0.3943], ["Ga", 0.1667, 0.8333, 0.3943], ["Ga", 0.0, 0.0, 0.3943], ["Ga", 0.1667, 0.3333, 0.3943], ["Ga", 0.3333, 0.6667, 0.3943], ["Ga", 0.3333, 0.1667, 0.3943], ["Ga", 0.5, 0.5, 0.3943], ["Ga", 0.6667, 0.8333, 0.3943], ["Ga", 0.5, 0.0, 0.3943], ["Ga", 0.6667, 0.3333, 0.3943], ["Ga", 0.8333, 0.6667, 0.3943], ["Ga", 0.8333, 0.1667, 0.3943], ["N", 0.1667, 0.6667, 0.38], ["N", 0.3333, 1.0, 0.38], ["N", 0.1667, 0.1667, 0.38], ["N", 0.3333, 0.5, 0.38], ["N", 0.5, 0.8333, 0.38], ["N", 0.5, 0.3333, 0.38], ["N", 0.6667, 0.6667, 0.38], ["N", 0.8333, 1.0, 0.38], ["N", 0.6667, 0.1667, 0.38], ["N", 0.8333, 0.5, 0.38], ["N", 0.0, 0.8333, 0.38], ["N", 1.0, 0.3333, 0.38], ["H", 0.3333, 1.0, 0.3573], ["H", 0.1667, 0.1667, 0.3573], ["H", 0.3333, 0.5, 0.3573], ["H", 0.5, 0.8333, 0.3573], ["H", 0.6667, 0.6667, 0.3573], ["H", 0.6667, 0.1667, 0.3573], ["H", 0.8333, 0.5, 0.3573], ["H", 0.0, 0.8333, 0.3573], ["H", 1.0, 0.3333, 0.3573], ["Ga", 0.9966, 0.5038, 0.9987], ["Ga", 0.1666, 0.8375, 0.9981], ["Ga", 0.9978, 0.0075, 0.0005], ["Ga", 0.1664, 0.3344, 0.0017], ["Ga", 0.3258, 0.6676, 0.9975], ["Ga", 0.3305, 0.1684, 0.002], ["Ga", 0.4982, 0.506, 0.0008], ["Ga", 0.6644, 0.8348, 0.0003], ["Ga", 0.4965, 0.0054, 0.9998], ["Ga", 0.6666, 0.3386, 0.0017], ["Ga", 0.8306, 0.6669, 0.0001], ["Ga", 0.8256, 0.1702, 0.0009], ["N", 0.1631, 0.6699, 0.0135], ["N", 0.3302, 0.0015, 0.0148], ["N", 0.1646, 0.1678, 0.0158], ["N", 0.3304, 0.5052, 0.0147], ["N", 0.4953, 0.8352, 0.012], ["N", 0.4976, 0.3373, 0.0139], ["N", 0.6666, 0.6705, 0.0151], ["N", 0.8297, 0.0038, 0.0145], ["N", 0.6608, 0.1692, 0.0155], ["N", 0.8328, 0.5032, 0.0153], ["N", 0.9985, 0.8381, 0.0122], ["N", 0.9973, 0.3358, 0.013], ["Ga", 0.1665, 0.6671, 0.0571], ["Ga", 0.3327, 0.9995, 0.058], ["Ga", 0.1663, 0.1666, 0.0587], ["Ga", 0.3332, 0.5014, 0.0579], ["Ga", 0.4988, 0.8331, 0.057], ["Ga", 0.4999, 0.3341, 0.058], ["Ga", 0.6672, 0.6673, 0.0581], ["Ga", 0.8329, 0.0004, 0.058], ["Ga", 0.6657, 0.1666, 0.0585], ["Ga", 0.834, 0.5007, 0.0582], ["Ga", 0.0004, 0.8339, 0.057], ["Ga", 0.9996, 0.3341, 0.0574], ["N", 0.0, 0.5, 0.0722], ["N", 0.1667, 0.8333, 0.0722], ["N", 0.0, 0.0, 0.0722], ["N", 0.1667, 0.3333, 0.0722], ["N", 0.3333, 0.6667, 0.0722], ["N", 0.3333, 0.1667, 0.0722], ["N", 0.5, 0.5, 0.0722], ["N", 0.6667, 0.8333, 0.0722], ["N", 0.5, 0.0, 0.0722], ["N", 0.6667, 0.3333, 0.0722], ["N", 0.8333, 0.6667, 0.0722], ["N", 0.8333, 0.1667, 0.0722], ["Ga", 0.0, 0.5, 0.1159], ["Ga", 0.1667, 0.8333, 0.1159], ["Ga", 0.0, 0.0, 0.1159], ["Ga", 0.1667, 0.3333, 0.1159], ["Ga", 0.3333, 0.6667, 0.1159], ["Ga", 0.3333, 0.1667, 0.1159], ["Ga", 0.5, 0.5, 0.1159], ["Ga", 0.6667, 0.8333, 0.1159], ["Ga", 0.5, 0.0, 0.1159], ["Ga", 0.6667, 0.3333, 0.1159], ["Ga", 0.8333, 0.6667, 0.1159], ["Ga", 0.8333, 0.1667, 0.1159], ["N", 0.1667, 0.6667, 0.1302], ["N", 0.3333, 1.0, 0.1302], ["N", 0.1667, 0.1667, 0.1302], ["N", 0.3333, 0.5, 0.1302], ["N", 0.5, 0.8333, 0.1302], ["N", 0.5, 0.3333, 0.1302], ["N", 0.6667, 0.6667, 0.1302], ["N", 0.8333, 1.0, 0.1302], ["N", 0.6667, 0.1667, 0.1302], ["N", 0.8333, 0.5, 0.1302], ["N", 0.0, 0.8333, 0.1302], ["N", 1.0, 0.3333, 0.1302], ["Ga", 0.1667, 0.6667, 0.1739], ["Ga", 0.3333, 1.0, 0.1739], ["Ga", 0.1667, 0.1667, 0.1739], ["Ga", 0.3333, 0.5, 0.1739], ["Ga", 0.5, 0.8333, 0.1739], ["Ga", 0.5, 0.3333, 0.1739], ["Ga", 0.6667, 0.6667, 0.1739], ["Ga", 0.8333, 1.0, 0.1739], ["Ga", 0.6667, 0.1667, 0.1739], ["Ga", 0.8333, 0.5, 0.1739], ["Ga", 0.0, 0.8333, 0.1739], ["Ga", 1.0, 0.3333, 0.1739], ["N", 0.0, 0.5, 0.1882], ["N", 0.1667, 0.8333, 0.1882], ["N", 0.0, 0.0, 0.1882], ["N", 0.1667, 0.3333, 0.1882], ["N", 0.3333, 0.6667, 0.1882], ["N", 0.3333, 0.1667, 0.1882], ["N", 0.5, 0.5, 0.1882], ["N", 0.6667, 0.8333, 0.1882], ["N", 0.5, 0.0, 0.1882], ["N", 0.6667, 0.3333, 0.1882], ["N", 0.8333, 0.6667, 0.1882], ["N", 0.8333, 0.1667, 0.1882], ["Ga", 0.0, 0.5, 0.2318], ["Ga", 0.1667, 0.8333, 0.2318], ["Ga", 0.0, 0.0, 0.2318], ["Ga", 0.1667, 0.3333, 0.2318], ["Ga", 0.3333, 0.6667, 0.2318], ["Ga", 0.3333, 0.1667, 0.2318], ["Ga", 0.5, 0.5, 0.2318], ["Ga", 0.6667, 0.8333, 0.2318], ["Ga", 0.5, 0.0, 0.2318], ["Ga", 0.6667, 0.3333, 0.2318], ["Ga", 0.8333, 0.6667, 0.2318], ["Ga", 0.8333, 0.1667, 0.2318], ["N", 0.1667, 0.6667, 0.2461], ["N", 0.3333, 1.0, 0.2461], ["N", 0.1667, 0.1667, 0.2461], ["N", 0.3333, 0.5, 0.2461], ["N", 0.5, 0.8333, 0.2461], ["N", 0.5, 0.3333, 0.2461], ["N", 0.6667, 0.6667, 0.2461], ["N", 0.8333, 1.0, 0.2461], ["N", 0.6667, 0.1667, 0.2461], ["N", 0.8333, 0.5, 0.2461], ["N", 0.0, 0.8333, 0.2461], ["N", 1.0, 0.3333, 0.2461], ["H", 0.3333, 1.0, 0.2689], ["H", 0.1667, 0.1667, 0.2689], ["H", 0.3333, 0.5, 0.2689], ["H", 0.5, 0.8333, 0.2689], ["H", 0.6667, 0.6667, 0.2689], ["H", 0.6667, 0.1667, 0.2689], ["H", 0.8333, 0.5, 0.2689], ["H", 0.0, 0.8333, 0.2689], ["H", 1.0, 0.3333, 0.2689], ["O", 0.4846, 0.3694, 0.717], ["O", 0.3232, 0.5216, 0.7177], ["O", 0.69, 0.8403, 0.9591], ["O", 0.0404, 0.7371, 0.763], ["O", 0.9632, 0.6198, 0.9109], ["O", 0.766, 0.3204, 0.9111], ["Ge", 0.0323, 0.6042, 0.7369], ["O", 0.3085, 0.8906, 0.9092], ["O", 0.157, 0.4818, 0.9104], ["O", 0.2034, 0.3276, 0.9617], ["Ge", 0.0711, 0.7921, 0.8013], ["O", 0.4325, 0.8387, 0.849], ["Hf", 0.9859, 0.9619, 0.8796], ["O", 0.5664, 0.3304, 0.8061], ["O", 0.3914, 0.0917, 0.8485], ["Ge", 0.5857, 0.9578, 0.8309], ["Ge", 0.001, 0.8224, 0.6842], ["O", 0.6462, 0.8264, 0.6676], ["Ge", 0.6427, 0.1831, 0.9378], ["Hf", 0.6793, 0.9952, 0.6988], ["Hf", 0.153, 0.6688, 0.9231], ["O", 0.8634, 0.0493, 0.7163], ["O", 0.9413, 0.6594, 0.7109], ["O", 0.9136, 0.6513, 0.8173], ["O", 0.4899, 0.1755, 0.9146], ["O", 0.0092, 0.4599, 0.6689], ["O", 0.165, 0.3259, 0.6704], ["O", 0.75, 0.5412, 0.7635], ["O", 0.1682, 0.6343, 0.7107], ["Hf", 0.9701, 0.3143, 0.762], ["O", 0.6911, 0.3439, 0.9605], ["O", 0.0013, 0.0619, 0.9597], ["O", 0.3683, 0.1935, 0.6657], ["O", 0.678, 0.5016, 0.9149], ["O", 0.8246, 0.3503, 0.7923], ["O", 0.0638, 0.1395, 0.8497], ["Hf", 0.6656, 0.6711, 0.9312], ["Ge", 0.7524, 0.955, 0.7767], ["Ge", 0.6896, 0.3719, 0.7745], ["O", 0.67, 0.3579, 0.668], ["O", 0.0964, 0.8827, 0.8654], ["O", 0.6623, 0.6862, 0.7205], ["Ge", 0.1687, 0.4744, 0.6919], ["O", 0.7654, 0.5178, 0.8588], ["Hf", 0.588, 0.3473, 0.8837], ["O", 0.4967, 0.624, 0.908], ["O", 0.6242, 0.6037, 0.8196], ["O", 0.4171, 0.4453, 0.7709], ["Hf", 0.8214, 0.0172, 0.9345], ["Hf", 0.3828, 0.262, 0.7539], ["O", 0.198, 0.1743, 0.7347], ["Ge", 0.4363, 0.1471, 0.8121], ["O", 0.3027, 0.2338, 0.8067], ["Hf", 0.5118, 0.6529, 0.6946], ["O", 0.0701, 0.9501, 0.8019], ["O", 0.2596, 0.4477, 0.8516], ["Ge", 0.3194, 0.0167, 0.9358], ["Ge", 0.7783, 0.6631, 0.8383], ["O", 0.3155, 0.6335, 0.6674], ["O", 0.6794, 0.2616, 0.8563], ["Hf", 0.256, 0.6287, 0.8385], ["Hf", 0.3048, 0.5537, 0.7649], ["O", 0.8066, 0.6368, 0.9594], ["Ge", 0.8305, 0.5056, 0.9367], ["Hf", 0.4288, 0.4496, 0.8208], ["Hf", 0.0919, 0.137, 0.8062], ["O", 0.8369, 0.8274, 0.852], ["Hf", 0.114, 0.3228, 0.8809], ["O", 0.3718, 0.5964, 0.8075], ["O", 0.2543, 0.3075, 0.9099], ["O", 0.4667, 0.3823, 0.8598], ["O", 0.7318, 0.0518, 0.8534], ["O", 0.6836, 0.068, 0.9102], ["O", 0.4844, 0.9662, 0.6662], ["O", 0.885, 0.4206, 0.7333], ["O", 0.9863, 0.5232, 0.958], ["O", 0.5122, 0.4991, 0.6648], ["O", 0.8139, 0.164, 0.6669], ["Ge", 0.7606, 0.1885, 0.8791], ["O", 0.5683, 0.2403, 0.7525], ["O", 0.6386, 0.8723, 0.8063], ["O", 0.1967, 0.851, 0.9572], ["O", 0.2926, 0.6417, 0.9561], ["O", 0.8231, 0.856, 0.911], ["O", 0.304, 0.1475, 0.9603], ["O", 0.6695, 0.1617, 0.7103], ["O", 0.1035, 0.5259, 0.7633], ["O", 0.9041, 0.1196, 0.7852], ["O", 0.9903, 0.9049, 0.7167], ["O", 0.8507, 0.7182, 0.6637], ["Hf", 0.8699, 0.4346, 0.8356], ["O", 0.4896, 0.0449, 0.9588], ["Hf", 0.3277, 0.8312, 0.6924], ["Hf", 0.0563, 0.1292, 0.7033], ["O", 0.3492, 0.066, 0.7782], ["O", 0.3658, 0.7604, 0.7657], ["O", 0.1565, 0.8305, 0.6677], ["O", 0.9306, 0.3194, 0.8658], ["O", 0.347, 0.9548, 0.7243], ["Hf", 0.8159, 0.3254, 0.6921], ["Ge", 0.5042, 0.344, 0.6806], ["Ge", 0.1718, 0.1728, 0.9392], ["O", 0.0413, 0.0059, 0.6662], ["O", 0.1397, 0.3339, 0.782], ["O", 0.654, 0.9922, 0.7513], ["O", 0.5408, 0.0543, 0.805], ["O", 0.7785, 0.1488, 0.9604], ["O", 0.1631, 0.0349, 0.9157], ["Hf", 0.3327, 0.504, 0.9331], ["O", 0.5012, 0.5391, 0.9607], ["O", 0.2141, 0.7993, 0.8197], ["O", 0.491, 0.816, 0.7108], ["O", 0.2005, 0.6842, 0.877], ["Hf", 0.8318, 0.723, 0.7417], ["Hf", 0.4546, 0.961, 0.7602], ["Hf", 0.2765, 0.8953, 0.8646], ["O", 0.8214, 0.8494, 0.7704], ["O", 0.0408, 0.3218, 0.7177], ["O", 0.974, 0.1331, 0.9038], ["O", 0.0637, 0.5145, 0.8255]]}, "structure_after_r2scan": {"lattice_angstrom": [[9.567, 5.524, 0.0], [-9.567, 5.524, 0.0], [0.0, 0.0, 44.809]], "sites_fractional": [["Ga", 0.0058, 0.4953, 0.6279], ["Ga", 0.1666, 0.8326, 0.6254], ["Ga", 0.0049, 0.9989, 0.626], ["Ga", 0.168, 0.3288, 0.6282], ["Ga", 0.3341, 0.6615, 0.6259], ["Ga", 0.3358, 0.1653, 0.6255], ["Ga", 0.5024, 0.4995, 0.6232], ["Ga", 0.6676, 0.8307, 0.6268], ["Ga", 0.4997, 0.9952, 0.6264], ["Ga", 0.669, 0.3338, 0.6246], ["Ga", 0.8369, 0.6696, 0.625], ["Ga", 0.8344, 0.1645, 0.6261], ["N", 0.1674, 0.6645, 0.6128], ["N", 0.334, 0.9979, 0.6119], ["N", 0.1701, 0.1672, 0.6119], ["N", 0.3322, 0.4949, 0.6118], ["N", 0.4997, 0.8285, 0.6115], ["N", 0.5037, 0.333, 0.6107], ["N", 0.6687, 0.6663, 0.611], ["N", 0.8356, 0.9978, 0.6127], ["N", 0.666, 0.1649, 0.6121], ["N", 0.8396, 0.5, 0.6131], ["N", 0.0043, 0.8345, 0.6104], ["N", 0.0028, 0.3297, 0.6121], ["Ga", 0.1665, 0.6662, 0.5687], ["Ga", 0.3335, 0.9997, 0.5684], ["Ga", 0.167, 0.1674, 0.5685], ["Ga", 0.3322, 0.4989, 0.5682], ["Ga", 0.4999, 0.8326, 0.5684], ["Ga", 0.5004, 0.333, 0.5676], ["Ga", 0.6672, 0.6675, 0.5679], ["Ga", 0.8336, 0.9995, 0.5688], ["Ga", 0.6663, 0.166, 0.5684], ["Ga", 0.835, 0.5004, 0.5687], ["Ga", 0.001, 0.8341, 0.5677], ["Ga", 0.0008, 0.3329, 0.5687], ["N", 0.0, 0.5, 0.5539], ["N", 0.1667, 0.8333, 0.5539], ["N", 0.0, 0.0, 0.5539], ["N", 0.1667, 0.3333, 0.5539], ["N", 0.3333, 0.6667, 0.5539], ["N", 0.3333, 0.1667, 0.5539], ["N", 0.5, 0.5, 0.5539], ["N", 0.6667, 0.8333, 0.5539], ["N", 0.5, 0.0, 0.5539], ["N", 0.6667, 0.3333, 0.5539], ["N", 0.8333, 0.6667, 0.5539], ["N", 0.8333, 0.1667, 0.5539], ["Ga", 0.0, 0.5, 0.5102], ["Ga", 0.1667, 0.8333, 0.5102], ["Ga", 0.0, 0.0, 0.5102], ["Ga", 0.1667, 0.3333, 0.5102], ["Ga", 0.3333, 0.6667, 0.5102], ["Ga", 0.3333, 0.1667, 0.5102], ["Ga", 0.5, 0.5, 0.5102], ["Ga", 0.6667, 0.8333, 0.5102], ["Ga", 0.5, 0.0, 0.5102], ["Ga", 0.6667, 0.3333, 0.5102], ["Ga", 0.8333, 0.6667, 0.5102], ["Ga", 0.8333, 0.1667, 0.5102], ["N", 0.1667, 0.6667, 0.496], ["N", 0.3333, 1.0, 0.496], ["N", 0.1667, 0.1667, 0.496], ["N", 0.3333, 0.5, 0.496], ["N", 0.5, 0.8333, 0.496], ["N", 0.5, 0.3333, 0.496], ["N", 0.6667, 0.6667, 0.496], ["N", 0.8333, 1.0, 0.496], ["N", 0.6667, 0.1667, 0.496], ["N", 0.8333, 0.5, 0.496], ["N", 0.0, 0.8333, 0.496], ["N", 1.0, 0.3333, 0.496], ["Ga", 0.1667, 0.6667, 0.4523], ["Ga", 0.3333, 1.0, 0.4523], ["Ga", 0.1667, 0.1667, 0.4523], ["Ga", 0.3333, 0.5, 0.4523], ["Ga", 0.5, 0.8333, 0.4523], ["Ga", 0.5, 0.3333, 0.4523], ["Ga", 0.6667, 0.6667, 0.4523], ["Ga", 0.8333, 1.0, 0.4523], ["Ga", 0.6667, 0.1667, 0.4523], ["Ga", 0.8333, 0.5, 0.4523], ["Ga", 0.0, 0.8333, 0.4523], ["Ga", 1.0, 0.3333, 0.4523], ["N", 0.0, 0.5, 0.438], ["N", 0.1667, 0.8333, 0.438], ["N", 0.0, 0.0, 0.438], ["N", 0.1667, 0.3333, 0.438], ["N", 0.3333, 0.6667, 0.438], ["N", 0.3333, 0.1667, 0.438], ["N", 0.5, 0.5, 0.438], ["N", 0.6667, 0.8333, 0.438], ["N", 0.5, 0.0, 0.438], ["N", 0.6667, 0.3333, 0.438], ["N", 0.8333, 0.6667, 0.438], ["N", 0.8333, 0.1667, 0.438], ["Ga", 0.0, 0.5, 0.3943], ["Ga", 0.1667, 0.8333, 0.3943], ["Ga", 0.0, 0.0, 0.3943], ["Ga", 0.1667, 0.3333, 0.3943], ["Ga", 0.3333, 0.6667, 0.3943], ["Ga", 0.3333, 0.1667, 0.3943], ["Ga", 0.5, 0.5, 0.3943], ["Ga", 0.6667, 0.8333, 0.3943], ["Ga", 0.5, 0.0, 0.3943], ["Ga", 0.6667, 0.3333, 0.3943], ["Ga", 0.8333, 0.6667, 0.3943], ["Ga", 0.8333, 0.1667, 0.3943], ["N", 0.1667, 0.6667, 0.38], ["N", 0.3333, 1.0, 0.38], ["N", 0.1667, 0.1667, 0.38], ["N", 0.3333, 0.5, 0.38], ["N", 0.5, 0.8333, 0.38], ["N", 0.5, 0.3333, 0.38], ["N", 0.6667, 0.6667, 0.38], ["N", 0.8333, 1.0, 0.38], ["N", 0.6667, 0.1667, 0.38], ["N", 0.8333, 0.5, 0.38], ["N", 0.0, 0.8333, 0.38], ["N", 1.0, 0.3333, 0.38], ["H", 0.3333, 1.0, 0.3573], ["H", 0.1667, 0.1667, 0.3573], ["H", 0.3333, 0.5, 0.3573], ["H", 0.5, 0.8333, 0.3573], ["H", 0.6667, 0.6667, 0.3573], ["H", 0.6667, 0.1667, 0.3573], ["H", 0.8333, 0.5, 0.3573], ["H", 0.0, 0.8333, 0.3573], ["H", 1.0, 0.3333, 0.3573], ["Ga", 0.9974, 0.5026, 0.9987], ["Ga", 0.1677, 0.8362, 0.9981], ["Ga", 0.9988, 0.0063, 0.0006], ["Ga", 0.1672, 0.3331, 0.0016], ["Ga", 0.3264, 0.6659, 0.9976], ["Ga", 0.3312, 0.1671, 0.002], ["Ga", 0.4992, 0.5051, 0.001], ["Ga", 0.6659, 0.8337, 0.0003], ["Ga", 0.4974, 0.0043, 0.9999], ["Ga", 0.6675, 0.3372, 0.0018], ["Ga", 0.8314, 0.6653, 0.0001], ["Ga", 0.8265, 0.1687, 0.0009], ["N", 0.164, 0.6688, 0.0136], ["N", 0.3312, 0.0007, 0.0149], ["N", 0.1657, 0.1668, 0.0159], ["N", 0.3313, 0.5041, 0.0147], ["N", 0.4964, 0.8341, 0.0121], ["N", 0.4985, 0.3362, 0.0139], ["N", 0.6677, 0.6695, 0.0151], ["N", 0.8309, 0.0029, 0.0146], ["N", 0.6618, 0.1681, 0.0157], ["N", 0.8336, 0.502, 0.0154], ["N", 0.9994, 0.8368, 0.0124], ["N", 0.9983, 0.3346, 0.0131], ["Ga", 0.1665, 0.667, 0.0571], ["Ga", 0.3328, 0.9994, 0.058], ["Ga", 0.1664, 0.1665, 0.0587], ["Ga", 0.3332, 0.5013, 0.0579], ["Ga", 0.4989, 0.833, 0.0569], ["Ga", 0.5, 0.334, 0.0579], ["Ga", 0.6673, 0.6672, 0.0581], ["Ga", 0.833, 0.0003, 0.058], ["Ga", 0.6657, 0.1665, 0.0585], ["Ga", 0.834, 0.5006, 0.0582], ["Ga", 0.0004, 0.8337, 0.057], ["Ga", 0.9997, 0.334, 0.0574], ["N", 0.0, 0.5, 0.0722], ["N", 0.1667, 0.8333, 0.0722], ["N", 0.0, 0.0, 0.0722], ["N", 0.1667, 0.3333, 0.0722], ["N", 0.3333, 0.6667, 0.0722], ["N", 0.3333, 0.1667, 0.0722], ["N", 0.5, 0.5, 0.0722], ["N", 0.6667, 0.8333, 0.0722], ["N", 0.5, 0.0, 0.0722], ["N", 0.6667, 0.3333, 0.0722], ["N", 0.8333, 0.6667, 0.0722], ["N", 0.8333, 0.1667, 0.0722], ["Ga", 0.0, 0.5, 0.1159], ["Ga", 0.1667, 0.8333, 0.1159], ["Ga", 0.0, 0.0, 0.1159], ["Ga", 0.1667, 0.3333, 0.1159], ["Ga", 0.3333, 0.6667, 0.1159], ["Ga", 0.3333, 0.1667, 0.1159], ["Ga", 0.5, 0.5, 0.1159], ["Ga", 0.6667, 0.8333, 0.1159], ["Ga", 0.5, 0.0, 0.1159], ["Ga", 0.6667, 0.3333, 0.1159], ["Ga", 0.8333, 0.6667, 0.1159], ["Ga", 0.8333, 0.1667, 0.1159], ["N", 0.1667, 0.6667, 0.1302], ["N", 0.3333, 1.0, 0.1302], ["N", 0.1667, 0.1667, 0.1302], ["N", 0.3333, 0.5, 0.1302], ["N", 0.5, 0.8333, 0.1302], ["N", 0.5, 0.3333, 0.1302], ["N", 0.6667, 0.6667, 0.1302], ["N", 0.8333, 1.0, 0.1302], ["N", 0.6667, 0.1667, 0.1302], ["N", 0.8333, 0.5, 0.1302], ["N", 0.0, 0.8333, 0.1302], ["N", 1.0, 0.3333, 0.1302], ["Ga", 0.1667, 0.6667, 0.1739], ["Ga", 0.3333, 1.0, 0.1739], ["Ga", 0.1667, 0.1667, 0.1739], ["Ga", 0.3333, 0.5, 0.1739], ["Ga", 0.5, 0.8333, 0.1739], ["Ga", 0.5, 0.3333, 0.1739], ["Ga", 0.6667, 0.6667, 0.1739], ["Ga", 0.8333, 1.0, 0.1739], ["Ga", 0.6667, 0.1667, 0.1739], ["Ga", 0.8333, 0.5, 0.1739], ["Ga", 0.0, 0.8333, 0.1739], ["Ga", 1.0, 0.3333, 0.1739], ["N", 0.0, 0.5, 0.1882], ["N", 0.1667, 0.8333, 0.1882], ["N", 0.0, 0.0, 0.1882], ["N", 0.1667, 0.3333, 0.1882], ["N", 0.3333, 0.6667, 0.1882], ["N", 0.3333, 0.1667, 0.1882], ["N", 0.5, 0.5, 0.1882], ["N", 0.6667, 0.8333, 0.1882], ["N", 0.5, 0.0, 0.1882], ["N", 0.6667, 0.3333, 0.1882], ["N", 0.8333, 0.6667, 0.1882], ["N", 0.8333, 0.1667, 0.1882], ["Ga", 0.0, 0.5, 0.2318], ["Ga", 0.1667, 0.8333, 0.2318], ["Ga", 0.0, 0.0, 0.2318], ["Ga", 0.1667, 0.3333, 0.2318], ["Ga", 0.3333, 0.6667, 0.2318], ["Ga", 0.3333, 0.1667, 0.2318], ["Ga", 0.5, 0.5, 0.2318], ["Ga", 0.6667, 0.8333, 0.2318], ["Ga", 0.5, 0.0, 0.2318], ["Ga", 0.6667, 0.3333, 0.2318], ["Ga", 0.8333, 0.6667, 0.2318], ["Ga", 0.8333, 0.1667, 0.2318], ["N", 0.1667, 0.6667, 0.2461], ["N", 0.3333, 1.0, 0.2461], ["N", 0.1667, 0.1667, 0.2461], ["N", 0.3333, 0.5, 0.2461], ["N", 0.5, 0.8333, 0.2461], ["N", 0.5, 0.3333, 0.2461], ["N", 0.6667, 0.6667, 0.2461], ["N", 0.8333, 1.0, 0.2461], ["N", 0.6667, 0.1667, 0.2461], ["N", 0.8333, 0.5, 0.2461], ["N", 0.0, 0.8333, 0.2461], ["N", 1.0, 0.3333, 0.2461], ["H", 0.3333, 1.0, 0.2689], ["H", 0.1667, 0.1667, 0.2689], ["H", 0.3333, 0.5, 0.2689], ["H", 0.5, 0.8333, 0.2689], ["H", 0.6667, 0.6667, 0.2689], ["H", 0.6667, 0.1667, 0.2689], ["H", 0.8333, 0.5, 0.2689], ["H", 0.0, 0.8333, 0.2689], ["H", 1.0, 0.3333, 0.2689], ["O", 0.4829, 0.3576, 0.7173], ["O", 0.3239, 0.516, 0.7175], ["O", 0.6945, 0.8378, 0.9595], ["O", 0.0407, 0.7323, 0.7633], ["O", 0.9653, 0.6168, 0.9112], ["O", 0.7682, 0.3182, 0.9115], ["Ge", 0.0332, 0.5997, 0.7374], ["O", 0.3101, 0.8871, 0.9094], ["O", 0.1594, 0.4784, 0.9106], ["O", 0.204, 0.3247, 0.9618], ["Ge", 0.0721, 0.7894, 0.8015], ["O", 0.4346, 0.8363, 0.849], ["Hf", 0.9887, 0.9584, 0.8796], ["O", 0.5656, 0.3258, 0.8067], ["O", 0.391, 0.0883, 0.8491], ["Ge", 0.5879, 0.9557, 0.831], ["Ge", 0.0001, 0.816, 0.6847], ["O", 0.6462, 0.8228, 0.6674], ["Ge", 0.6447, 0.1798, 0.938], ["Hf", 0.6792, 0.9933, 0.6987], ["Hf", 0.1551, 0.6652, 0.9231], ["O", 0.863, 0.0436, 0.7156], ["O", 0.9415, 0.6539, 0.7112], ["O", 0.9157, 0.6483, 0.8177], ["O", 0.4911, 0.1718, 0.915], ["O", 0.0093, 0.4572, 0.6691], ["O", 0.1643, 0.3217, 0.6703], ["O", 0.7482, 0.5335, 0.7637], ["O", 0.1685, 0.6298, 0.711], ["Hf", 0.971, 0.3106, 0.7624], ["O", 0.6923, 0.3399, 0.9608], ["O", 0.0028, 0.058, 0.96], ["O", 0.3654, 0.1881, 0.6658], ["O", 0.6782, 0.498, 0.9152], ["O", 0.8246, 0.3455, 0.7928], ["O", 0.066, 0.136, 0.85], ["Hf", 0.6674, 0.6685, 0.9311], ["Ge", 0.7528, 0.9511, 0.7765], ["Ge", 0.6876, 0.3644, 0.7751], ["O", 0.6683, 0.3543, 0.668], ["O", 0.0971, 0.8772, 0.8657], ["O", 0.6597, 0.6765, 0.7204], ["Ge", 0.1685, 0.4693, 0.6922], ["O", 0.7657, 0.5144, 0.8592], ["Hf", 0.5885, 0.344, 0.8837], ["O", 0.4986, 0.6221, 0.9081], ["O", 0.6253, 0.601, 0.82], ["O", 0.4164, 0.4371, 0.7711], ["Hf", 0.8236, 0.0137, 0.9344], ["Hf", 0.3812, 0.253, 0.7542], ["O", 0.1941, 0.1676, 0.7361], ["Ge", 0.4328, 0.1423, 0.8125], ["O", 0.3032, 0.2274, 0.8075], ["Hf", 0.5115, 0.6497, 0.6945], ["O", 0.0679, 0.9457, 0.8024], ["O", 0.262, 0.4456, 0.8521], ["Ge", 0.3218, 0.0146, 0.9358], ["Ge", 0.78, 0.6601, 0.8385], ["O", 0.3157, 0.6304, 0.6675], ["O", 0.6805, 0.2584, 0.8566], ["Hf", 0.2583, 0.626, 0.8384], ["Hf", 0.3066, 0.5477, 0.7651], ["O", 0.8072, 0.6328, 0.9596], ["Ge", 0.8312, 0.5013, 0.9367], ["Hf", 0.4311, 0.446, 0.821], ["Hf", 0.0928, 0.1339, 0.8063], ["O", 0.8382, 0.8239, 0.8524], ["Hf", 0.1169, 0.3199, 0.881], ["O", 0.3725, 0.5909, 0.8075], ["O", 0.258, 0.305, 0.9101], ["O", 0.4677, 0.3792, 0.8601], ["O", 0.7336, 0.0498, 0.8535], ["O", 0.6858, 0.0661, 0.9103], ["O", 0.4831, 0.9629, 0.6664], ["O", 0.8861, 0.4162, 0.7337], ["O", 0.9866, 0.5188, 0.9581], ["O", 0.5089, 0.4934, 0.665], ["O", 0.8129, 0.1625, 0.6668], ["Ge", 0.7623, 0.1861, 0.8792], ["O", 0.5667, 0.2297, 0.7536], ["O", 0.6424, 0.871, 0.8066], ["O", 0.1994, 0.849, 0.9575], ["O", 0.2933, 0.638, 0.9564], ["O", 0.8248, 0.8536, 0.9111], ["O", 0.3043, 0.1445, 0.9604], ["O", 0.6717, 0.1607, 0.7106], ["O", 0.1053, 0.5219, 0.7637], ["O", 0.9053, 0.1152, 0.7847], ["O", 0.9909, 0.8997, 0.7171], ["O", 0.8501, 0.7112, 0.6641], ["Hf", 0.8719, 0.432, 0.8359], ["O", 0.491, 0.042, 0.959], ["Hf", 0.3276, 0.8265, 0.6929], ["Hf", 0.0569, 0.123, 0.7037], ["O", 0.3446, 0.0572, 0.7788], ["O", 0.3683, 0.7558, 0.7658], ["O", 0.1567, 0.8261, 0.6681], ["O", 0.9331, 0.316, 0.8665], ["O", 0.3474, 0.9495, 0.7248], ["Hf", 0.8157, 0.3243, 0.6923], ["Ge", 0.5018, 0.3384, 0.6806], ["Ge", 0.1723, 0.1696, 0.9392], ["O", 0.0401, 0.0008, 0.6663], ["O", 0.1404, 0.331, 0.7827], ["O", 0.6537, 0.9879, 0.7513], ["O", 0.5404, 0.0511, 0.8054], ["O", 0.7792, 0.1443, 0.9606], ["O", 0.1658, 0.0322, 0.9158], ["Hf", 0.335, 0.5012, 0.9331], ["O", 0.5025, 0.5371, 0.9609], ["O", 0.215, 0.796, 0.8198], ["O", 0.492, 0.812, 0.7107], ["O", 0.2033, 0.6804, 0.877], ["Hf", 0.8289, 0.715, 0.7418], ["Hf", 0.4543, 0.9565, 0.7609], ["Hf", 0.2781, 0.8916, 0.8649], ["O", 0.8189, 0.8433, 0.7698], ["O", 0.0423, 0.3169, 0.718], ["O", 0.9804, 0.131, 0.9048], ["O", 0.065, 0.5097, 0.826]]}, "definitions": "The barrier for holes is the channel's valence edge less the insulator's, and that for electrons is the insulator's conduction edge less the channel's. By our own rule, the glass's valence edge passes over one filled level for every 20 anions, which in oxides usually puts it 0.2 to 0.7 eV under the highest, and with nitrogen can put it further. Its conduction edge passes over up to as many empty levels that are spread over fewer than ten atoms.", "run_times": ["r²SCAN and HSE06 on the channel's crystal (4 atoms): 11 s on 16 vCPUs (Intel Xeon).", "melt, quench and vibrations of the glass with PET-MAD, 6 runs (105 atoms): 2,201 to 2,334 s each on 4 vCPUs (AMD EPYC).", "r²SCAN relaxation of the glass in the DFT code, 6 runs (105 atoms): 218 to 777 s each on 16 vCPUs (AMD EPYC, Intel Xeon).", "levels of the glass in the DFT code, once with HSE06 and twice with dielectric-dependent PBE0, 6 runs (105 atoms): 454 to 1,635 s each on 16 vCPUs (AMD EPYC, Intel Xeon).", "melt and quench of the insulator on the channel with PET-MAD, 10 runs (288 atoms): 1,065 to 1,591 s each on 16 vCPUs (AMD EPYC).", "r²SCAN relaxation of the stack in the DFT code, 10 runs (378 atoms): 314 to 1,079 s each on 16 vCPUs (AMD EPYC, Intel Xeon)."]}